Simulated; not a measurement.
{"formula": "Cs3CeBi2S6", "space_group": "C2/m", "property": "relaxed structure and formation energy", "method": {"name": "r²SCAN+rVV10", "program": "dft", "known_error": "On compounds with a large volume per atom in our tests, it missed measured formation enthalpies by 0.06 eV per atom and volumes by 1.7% on average. Its competing phases and elements may have used any of our builds. Put on one zero, their energies agreed within 0.13 meV per atom in nine of ten, but about one magnetic run in fifty ended in another state."}, "notes": ["A learned potential took the relaxation's first steps, and DFT finished it. No distortion of lower symmetry was looked for, except any that an order of spins or orbitals brings, so the crystal may be unstable against one.", "The values with spin–orbit coupling rest on a further run, with no atom moved and the spins started along c. All the others leave it out. In our tests on four compounds of Pb, formation energies lay 0.12 eV per atom below measured enthalpies on average without the coupling, and 0.03 below with it.", "The hull is built from a list of measured and predicted phases of these elements, in the same method. Most of those were relaxed by a learned potential and then loosely by DFT, which in a few left the potential's cell as it was.", "Without spin–orbit coupling, which lowers free atoms of Tl, Pb, Bi and Po, the cohesive energy is too high.", "A label such as Cs1 counts that element's sites, in the structure's order.", "The formation energy is relative to bcc Cs, fcc Ce, rhombohedral Bi and orthorhombic S₈.", "Our list of phases has no other structure of this formula, so none was compared.", "r²SCAN leaves the 4f electron of trivalent Ce at the Fermi level, which can make an insulator a metal. A partly filled 4f shell has several states in r²SCAN, and a calculation can end in one that is up to 0.1 eV per atom above the lowest.", "Its two gaps alone don't show whether spin–orbit coupling has inverted the bands.", "With spin–orbit coupling a gap in r²SCAN+rVV10 is usually too narrow, unless the bands are inverted, so it needn't be nearer the real one than the gap without.", "r²SCAN+rVV10 can choose the wrong magnetic order, or give one to a crystal that really has none.", "The moment on Ce is the spin alone, without the orbital moment, which opposes the spin and is usually larger."], "caution": "Some of these results are doubtful; see the notes after them.", "values": {"formation_energy_eV_per_atom": -1.338, "energy_above_hull_meV_per_atom": 0, "cohesive_energy_eV_per_atom": 3.86, "band_gap_eV": 0.86, "gap_is_direct": false, "least_direct_gap_eV": 0.89, "density_g_per_cm3": 5.2, "volume_Å3_per_atom": 30.58, "magnetic_order": "ferromagnetic", "kind_of_order_is_decided_in_this_method": false, "net_moment_μB_per_formula_unit": 1.0, "formation_energy_with_spin_orbit_eV_per_atom": -1.278, "band_gap_with_spin_orbit_eV": 0.3, "dimensions_of_bonding": 3, "is_polar": false, "nearest_neighbours_Å": {"Bi–S": 2.85, "Ce–S": 2.88, "Cs–S": 3.46}, "neighbours": {"Cs1": "6 S (2 at 3.46 and 4 at 3.48 Å)", "Cs2": "6 S (2 at 3.46 and 4 at 3.48 Å)", "Ce": "6 S at 2.88 Å [CeS₆ octahedron, angles 86 to 94°]", "Bi": "6 S (2 at 2.85 and 4 at 2.86 Å) [BiS₆ octahedron, angles 85 to 94°]", "S1": "2 Bi at 2.85 Å, 1 Ce at 2.88 Å and 3 Cs (1 at 3.46 and 2 at 3.48 Å)", "S2": "2 Bi at 2.86 Å, 1 Ce at 2.88 Å and 3 Cs (1 at 3.46 and 2 at 3.48 Å)"}, "lowest_mixture_of_other_formulas": [{"formula": "CsBiS2", "space_group": "R-3m", "share_of_atoms": 0.667, "formation_energy_eV_per_atom": -0.935, "structure_is_by_analogy": true}, {"formula": "CsCeS2", "space_group": "P6_3/mmc", "share_of_atoms": 0.333, "formation_energy_eV_per_atom": -2.132, "structure_is_by_analogy": true}], "energy_above_that_mixture_meV_per_atom": -4}, "structure": {"cell": {"a": 7.263, "b": 12.58, "c": 8.389, "beta": 106.77}, "sites": [["Cs", "2a", 0, 0, 0], ["Cs", "4g", 0, 0.3328, 0], ["Ce", "2d", 0, 0.5, 0.5], ["Bi", "4h", 0, 0.1666, 0.5], ["S", "4i", 0.2277, 0, 0.6901], ["S", "8j", 0.2312, 0.3322, 0.6901]], "relaxed_in": "r²SCAN+rVV10", "before_relaxation": {"source": "a calculated one from the Alexandria database", "space_group": "C2/m", "cell": {"a": 7.37, "b": 12.761, "c": 8.419, "beta": 106.96}, "sites": [["Cs", "2a", 0, 0, 0], ["Cs", "4g", 0, 0.3316, 0], ["Ce", "2d", 0, 0.5, 0.5], ["Bi", "4h", 0, 0.1664, 0.5], ["S", "4i", 0.2298, 0, 0.6883], ["S", "8j", 0.229, 0.3336, 0.6878]]}}, "notes_on_the_results": {"notes": ["Through its 6 S, Ce shares edges with 6 Bi. Through its 6 S, Bi shares edges with 3 Ce and 3 Bi. That count leaves out Cs.", "The magnetic order is undecided, since the lowest states are too close to rank with confidence. The spins lie 7.3 Å or more apart and hardly couple, so they would be paramagnetic at all but the lowest temperatures.", "The band gap runs from the top of the valence bands at the zone-boundary point k = (0, 1, 0) in the majority spin to the bottom of the conduction bands at the zone-boundary point k = (0, 0, 0.5) in the other. The least direct gap within one spin lies at the zone-boundary point k = (0, 0, 0.5). Here k is in the reciprocal axes of the conventional cell.", "Beside the open 4f shell of trivalent Ce, the gap in r²SCAN+rVV10 usually opens at the 4f levels, and one of this size was typically a third of HSE06's in our tests."]}, "run_times": {"relaxation_and_ground_state": ["The learned potential PET-MAD, first guess at the structure, which DFT may not use (12 atoms): 10 s on 4 vCPUs (AMD EPYC).", "r²SCAN+rVV10 single point, 4 runs (12 atoms, spin-polarised): from 44 s (36 k-points, light settings) to 73 s (30 k-points) on 4 vCPUs (Intel Xeon), summing to 3.8 min.", "r²SCAN+rVV10 single point, 8 runs (spin-polarised): from 12 s (12 atoms, 42 k-points, light settings) to 80 s (12 atoms, 100 k-points) on 16 vCPUs (Intel Xeon), summing to 6.1 min.", "r²SCAN+rVV10 relaxation (12 atoms, 48 k-points, spin-polarised, 5 steps): 2.2 min on 16 vCPUs (Intel Xeon).", "r²SCAN+rVV10 single point (12 atoms, 32 k-points, light settings): 12 s on 4 vCPUs (Intel Xeon).", "r²SCAN+rVV10 single point, 3 runs (24 atoms, spin-polarised): from 12 s (18 k-points, light settings) to 64 s (72 k-points) on 16 vCPUs (Intel Xeon), summing to 89 s.", "r²SCAN+rVV10 single point with band energies, 3 runs (12 atoms, spin-polarised): from 24 s (32 k-points, bands at 13 k-points) to 49 s (144 k-points, bands at 43 k-points) on 16 vCPUs (Intel Xeon), summing to 2.0 min.", "r²SCAN+rVV10+SOC single point with band energies, 2 runs (12 atoms, 32 k-points): 3.0 min (bands at 13 k-points) and 11 min (with a search for the band edges over many further k-points) on 16 vCPUs (Intel Xeon).", "Together these used 7.0 vCPU-hours."]}}